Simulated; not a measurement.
{"formula": "K6CdTe4", "space_group": "P6_3mc", "property": "effective masses", "method": {"name": "r²SCAN+rVV10 without spin–orbit coupling or phonons, as the bare bands' conductivity masses, averaged over each edge's carriers at 300 K", "program": "The DFT code and BoltzTraP2 26.3.1", "known_error": "In our tests against HSE06 with spin–orbit coupling, r²SCAN's mean masses were 8% off for the electrons of 12 semiconductors and 13% off for the holes of nine, which were mostly too light."}, "notes": ["A carrier's mass is the harmonic mean over directions.", "The distance to the next band is the least at one k-point, among the states within 0.1 eV of the edge.", "Spin–orbit coupling on its heavy atoms can change the masses markedly.", "The remaining notes are on the crystal's structure and ground state.", "The gap in r²SCAN+rVV10 is typically 20 to 30% too narrow, by our tests.", "With spin–orbit coupling a gap in r²SCAN+rVV10 is usually too narrow, so it needn't be nearer the real one than the gap without."], "caution": "The crystal's structure or ground state is in some doubt; see the notes after the results.", "values": {"electron_mass_mₑ": 0.32, "electron_masses_by_direction_mₑ": {"in the ab plane": 0.3, "along c": 0.38}, "electron_density_of_states_mass_mₑ": 0.31, "effective_density_of_conduction_states_at_300_K_per_cm3": 4.4e+18, "conduction_bottom_at": "Γ", "distance_to_the_next_conduction_band_eV": 0.94, "hole_mass_mₑ": 1.1, "hole_masses_by_direction_mₑ": {"in the ab plane": 3.2, "along c": 0.49}, "hole_density_of_states_mass_mₑ": 1.5, "effective_density_of_valence_states_at_300_K_per_cm3": 4.5e+19, "valence_top_at": "Γ", "distance_to_the_next_valence_band_eV": 0.15}, "structure": {"cell": {"a": 11.068, "c": 8.156}, "sites": [["K", "6c", 0.1499, 0.8501, 0], ["K", "6c", 0.4788, 0.5212, 0.3098], ["Cd", "2b", "1/3", "2/3", 0.6856], ["Te", "2b", "1/3", "2/3", 0.0381], ["Te", "6c", 0.1906, 0.8094, 0.5815]], "relaxed_in": "r²SCAN+rVV10", "starting_structure": "a calculated one from the Materials Project"}, "ground_state": {"method": "r²SCAN+rVV10", "program": "dft", "energy_above_hull_meV_per_atom": 0, "magnetic_order": "none"}, "notes_on_the_results": {"notes": ["The remaining notes are on the crystal's structure and ground state.", "The ground state's band edges weren't searched for again with spin–orbit coupling, so its gap with that may be too wide."]}, "run_times": {"this_property": ["r²SCAN+rVV10 single point with band energies, 6 runs (22 atoms, 12 k-points): from 13 s (bands at 12 k-points) to 2.5 min (bands at 320 k-points) on 16 vCPUs (AMD EPYC), summing to 6.7 min.", "BoltzTraP2, band interpolation and Boltzmann transport (22 atoms, 9 bands, 118 irreducible k-points): 5 s on 4 vCPUs (AMD EPYC).", "Together these used 1.8 vCPU-hours."]}}